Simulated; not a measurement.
{"formula": "BaCu2S2", "space_group": "I4/mmm", "property": "Seebeck coefficient against doping and temperature", "of": {"carriers": "electrons"}, "method": {"name": "Boltzmann equation at a constant relaxation time, on HSE06's bands with spin–orbit coupling, as our own script fitted them to its levels and r²SCAN's", "program": "The DFT code and BoltzTraP2 26.3.1", "known_error": "In our tests on 16 doped crystals with gaps under 1 eV in r²SCAN, it missed 66 measured coefficients by 20 μV/K in the median, and nine in ten by under 70."}, "notes": ["BoltzTraP2 interpolated the bands from 205 k-points that symmetry leaves distinct, and misses further points near the edges by about 2 meV.", "Each mass is that of one parabolic band with as many electrons and the same conductivity or Seebeck coefficient.", "While one sign of carrier conducts, the coefficient depends on how the relaxation time changes with energy, and not on its length. The second set of values has scattering in proportion to the density of states, which in doped crystals missed measurements by more, nearly always falling short, and sometimes had the wrong sign.", "The highest power factor is sought among the dopings of 10¹⁷ to 10²¹ per cm³ that give the coefficient the carriers' own sign, and leave the Fermi level within 0.5 eV of the gap.", "Doping only moves the Fermi level in the static crystal's bands, which is crude at 10²¹ per cm³. Phonon drag and polarons are left out, and whether the crystal can be so doped or so heated isn't calculated.", "The remaining notes are on the crystal's structure and ground state.", "A real form can lie above another if it is made at high pressure or temperature. DFT can also misrank two forms, as r²SCAN puts rutile above anatase, and hcp Co above bcc.", "r²SCAN puts Cu's and Ag's filled d levels too high, so such a compound's gap is typically 0.6 to 1.1 eV too narrow, and can close."], "caution": "Some of these results are doubtful; see the notes after them.", "values": {"net_doping_per_cm3": [1e+18, 1e+19, 1e+20, 1e+21], "seebeck_coefficient_microvolt_per_K": {"300 K": [-420, -230, -89, null], "600 K": [-523, -328, -152, null], "900 K": [-579, -382, -194, -54]}, "seebeck_coefficient_with_scattering_by_density_of_states_microvolt_per_K": {"300 K": [-357, -171, -43, null], "600 K": [-456, -263, -103, null], "900 K": [-520, -324, -149, -18]}, "seebeck_coefficient_by_axis_microvolt_per_K": {"a": {"300 K": [-421, -232, -90, null], "600 K": [-525, -330, -154, null], "900 K": [-580, -383, -196, -51]}, "c": {"300 K": [-396, -203, -33, null], "600 K": [-460, -263, -66, null], "900 K": [-497, -302, -108, -347]}}, "conductivity_over_relaxation_time_1e18_per_ohm_m_s": {"300 K": [0.075, 0.74, 6.6, null], "600 K": [0.068, 0.67, 6.2, null], "900 K": [0.062, 0.62, 5.9, 46]}, "conductivity_over_relaxation_time_by_axis_1e18_per_ohm_m_s": {"a": {"300 K": [0.11, 1.1, 9.7, null], "600 K": [0.099, 0.98, 9.2, null], "900 K": [0.092, 0.91, 8.7, 68]}, "c": {"300 K": [0.0087, 0.083, 0.48, null], "600 K": [0.0056, 0.053, 0.34, null], "900 K": [0.0037, 0.035, 0.25, 1.5]}}, "undoped_seebeck_coefficient_microvolt_per_K": {"900 K": -474}, "undoped_seebeck_coefficient_with_scattering_by_density_of_states_microvolt_per_K": {"900 K": -810}, "undoped_seebeck_coefficient_by_axis_microvolt_per_K": {"a": {"900 K": -545}, "c": {"900 K": 633}}, "undoped_conductivity_over_relaxation_time_1e18_per_ohm_m_s": {"900 K": 0.0017}, "undoped_conductivity_over_relaxation_time_by_axis_1e18_per_ohm_m_s": {"a": {"900 K": 0.0025}, "c": {"900 K": 0.00032}}, "undoped_carriers_of_each_sign_per_cm3": {"900 K": 2.2e+16}, "fermi_level_above_the_conduction_band_bottom_eV": {"300 K": [-0.06, 0.01, 0.12, null], "600 K": [-0.18, -0.06, 0.1, null], "900 K": [-0.33, -0.15, 0.06, 0.5]}, "conductivity_mass_in_electron_masses": {"300 K": [0.37, 0.38, 0.43, null], "600 K": [0.42, 0.42, 0.45, null], "900 K": [0.45, 0.45, 0.48, 0.62]}, "seebeck_mass_in_electron_masses": {"300 K": [0.57, 0.58, 0.68, null], "600 K": [0.63, 0.64, 0.67, null], "900 K": [0.65, 0.65, 0.66, 0.61]}, "highest_power_factor_over_relaxation_time_1e10_W_per_m_K2_s": {"300 K": 5.3, "600 K": 15, "900 K": 23}, "doping_at_that_power_factor_per_cm3": {"300 K": 7e+19, "600 K": 1e+20, "900 K": 2e+20}, "seebeck_coefficient_at_that_power_factor_microvolt_per_K": {"300 K": -102, "600 K": -140, "900 K": -154}, "gap_of_these_bands_eV": 1.45}, "structure": {"cell": {"a": 3.888, "c": 12.639}, "sites": [["Ba", "2a", 0, 0, 0], ["Cu", "4d", 0, 0.5, 0.25], ["S", "4e", 0, 0, 0.3599]], "relaxed_in": "r²SCAN", "starting_structure": "a calculated one from the Materials Project"}, "ground_state": {"method": "r²SCAN", "program": "dft", "energy_above_hull_meV_per_atom": 19, "magnetic_order": "none"}, "notes_on_the_results": {"notes": ["The bands are r²SCAN's, corrected by a fit to HSE06's own levels at 74 k-points. Near the edges the fit misses a point that is left out of it by about 15 meV, on average.", "The bands have a gap of 1.45 eV, against a gap of 0.73 eV in r²SCAN with spin–orbit coupling.", "Within 0.3 eV of their bottom, the conduction bands have minima at Γ (one valley). Near the valence band's top the fit misses one of HSE06's own levels by 38 meV.", "The undoped values hang on the gap, and the coefficient above all on the assumption that electrons and holes have the same relaxation time. At 900 K they hold only for a perfect crystal, since a real one's defects can outnumber so few carriers. At 900 K the coefficient can be tens of μV/K off, since the sums count no state over 18 kT from the Fermi level. At 300 and 600 K the gap is too wide for the sums to give them.", "A null Seebeck coefficient at one doping is where the Fermi level would lie over 0.5 eV beyond the gap, which wasn't calculated.", "The values without an axis are for grains of all orientations side by side. It can conduct under 5% as well along c as it does at best, so the coefficient there is of little use, and a few carriers of the other sign can set it.", "The remaining notes are on the crystal's structure and ground state.", "The crystal lies 19 meV per atom above another structure of this formula, one from our own calculations in space group P2_1/c.", "Another structure of this formula, a measured one (COD 1521193) in space group Pnma, lies 9 meV per atom below the crystal."]}, "run_times": {"this_property": ["r²SCAN+SOC single point with band energies, 6 runs (5 atoms, 243 k-points): from 11 s (bands at 7 k-points) to 20 s (bands at 48 k-points) on 4 vCPUs (AMD EPYC), summing to 93 s.", "r²SCAN+SOC single point with band energies (5 atoms, 243 k-points, bands at 96 k-points): 13 s on 16 vCPUs (AMD EPYC).", "Gaussian-process model of a hybrid's correction to the bands, 4 runs: 1 s each on 4 vCPUs (AMD EPYC), summing to 4 s.", "HSE06+SOC single point with band energies, 3 runs (5 atoms, 75 k-points, light settings): from 28 s (bands at 19 k-points) to 42 s (bands at 24 k-points) on 16 vCPUs (AMD EPYC), summing to 1.7 min.", "BoltzTraP2, band interpolation and Boltzmann transport (5 atoms, 5 bands, 205 irreducible k-points): 10 s on 4 vCPUs (AMD EPYC).", "BoltzTraP2, band interpolation and search for valleys (5 atoms, 5 bands, 205 irreducible k-points): 10 s on 4 vCPUs (AMD EPYC).", "Together these used 38 vCPU-minutes."]}}